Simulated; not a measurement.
{"step": "Mo((CH3)3CN)2Cl2* → Mo((CH3)3CN)Cl2* + (CH3)3CN*", "covered_by": "CO*, 16 in the cell, or 9.1 a nm²", "face": "Mo(110)", "about": "Part of a network of reactions for the thermal atomic layer deposition of Mo on itself. The slab was cut from the crystal at rev-vdW-DF2's lattice (a = 3.149 Å), and is 6.7 Å thick, with its lowest 50% of atoms held. In rev-vdW-DF2's tests of this slab with Cl, CO and an adatom, a finer k-mesh than the energies' moved an energy of adsorption by up to 0.03 eV (1.5%), a wider cell (where the site was the same) by 0.02 eV (0.8%), and more held layers by 0.02 eV (0.9%), where the percentages are of those energies' mean size. ", "method": "Plane-wave PAW DFT in our DFT code. rev-vdW-DF2 made the structures and vibrations, from starts that learned potentials proposed, and r²SCAN+rVV10, optB88-vdW and RPBE are single points on those structures. optB88-vdW is close kin to rev-vdW-DF2, so their agreement shows little. RPBE has no dispersion, so it binds large fragments too weakly, to the slab and to each other. A star marks what is adsorbed. Energies are electronic, with no zero-point energy unless they say so. PET-MAD ran with D3 dispersion. The slab is Mo100, with its lowest 50 atoms held, in a cell of 1.75 nm² by 27.5 Å, with a dipole correction. Its k-mesh is 2×2 shifted for structures and 3×3 for energies, which are extrapolated from a Gaussian smearing of 0.2 eV. Each energy had a search for lower electronic states. rev-vdW-DF2's also tested for a magnet, and the other methods have spin only where it found one. In a bond or a structure the slab's atoms are marked (s) and the layer's (l), and z is from the slab's highest atom under the layer alone. Atoms count as bonded within 1.22 times the sum of their covalent radii plus 0.1 Å, and hollows of different stacking aren't told apart. Wavenumbers are with the slab held still, so by the reduced mass the stretch of a bond to one of its atoms is too low, by up to about half where that atom is much the lighter. The layer is held still too, so the stretch of a heavy atom's bond to one of its light atoms can be several times too low. The layer's copies are spectators, and whatever the equation names is added to them. Every structure has that same count, which stay whole on the slab but are arranged anew, and its energy is taken against the layer alone, as its own search arranged it, which needn't be the lowest way. What is added can squeeze the spectators into the rest of a small cell, which can cost more than on a wide face at this coverage. Only a metal atom that is added, bare or in a complex, may bond to spectators, and not if one of its ligands is their like. Any other bond to one counts as another species, and so as another step. Whether such a layer would form, or last at a process's temperature, isn't tested here. Each reactant and product is at its lowest found, in a cell of its own with the whole layer. But Mo((CH3)3CN)2Cl2* was sought by landing the free molecule, so a lower form may lie behind a barrier. A path may pass through such a form, and the values still count from the given one.", "the_layer_alone_in_rev-vdW-DF2": {"copies_by_their_bonds": {"C to 1 Mo": 5, "C to 3 Mo": 4, "C to 2 Mo": 3, "C to 2 Mo; O to 1 Mo": 2, "C to 3 Mo; O to 1 Mo": 1, "C to 4 Mo; O to 2 Mo": 1}}, "search": "The learned potential PET-MAD began 18 scans and 40 guesses with the bonds half made, tried tops in 80 further arrangements of the spectators, and refined the lowest. A further search put DFT's top on the clean face among the spectators. Another search began from a low pose of Mo((CH3)3CN)2Cl2* that DFT had relaxed, and DFT also tried pulling that apart. DFT tried only the lowest few paths, and a lower one may exist. Moves between sites, of the spectators too, are taken to be faster than the step.", "known_errors": ["Against 15 barriers of small molecules on Ru, Rh, Ir and NiAl, derived from measurements (three are those of functionals that match molecular beams, one of them RPBE), the mean absolute error was 0.41 eV (46% of the mean size) in rev-vdW-DF2, 0.50 (55%) in r²SCAN+rVV10, 0.35 (39%) in optB88-vdW and 0.16 (18%) in RPBE. On average rev-vdW-DF2 put the 7 from the gas 0.56 eV (77%) too low, the 5 splittings on the surface 0.29 eV (31%) too low and the 3 recombinations 0.28 eV (22%) too high. In rev-vdW-DF2, 29 differences between them of over 0.2 eV (0.87 on average) were 58% off, and 86% had the right sign. So rev-vdW-DF2 missed our pass mark (0.2 eV and 25%, with differences under 50% off and 85% right in sign). RPBE met it. Trends between faces are barely tested. No measured case had a halogen, a precursor or a large ligand, or was on Mo or a silicide.", "In all 26 whole reactions that were checked against tabulated enthalpies (of metal halides, carbonyls and RuO₄), all four methods put the way from the gaseous precursor to the film too far uphill, by a mean 1.6 to 1.9 eV a molecule (47% to 57% of the mean size). Their spread doesn't show this error, and how it's shared among the steps is unknown.", "That check is of clean faces. Among spectators only two values were checked, water's binding among O on Ru and CO's barrier to burning among O on Rh (with 0.44 of a layer, against the measured 0.5), and the mean absolute error was 0.18 eV (20% of the mean size) in rev-vdW-DF2, 0.33 (37%) in r²SCAN+rVV10, 0.18 (21%) in optB88-vdW and 0.27 (30%) in RPBE. These are too few for a pass.", "A lower arrangement may exist. A fragment that is no step's reactant has seldom had such a start.", "Of 161 random states and tops on covered faces, a search twice as long from another seed found one lower by over 0.1 eV for 29 (18%), by 1.12 eV at most, and only a higher one for 25. It found one for 1 of the 2 that had none.", "In 14 random cases with no spin in the narrower cells, VASP's r²SCAN+rVV10 gave the saddles' heights over their two ends within 0.008 eV of this program's on average (1.0% of their mean size), and 0.04 eV at worst."], "outcome": "On the lowest proposed path DFT couldn't converge this step's saddle, so the barrier is only an estimate, which may be too high or too low. The top is no stationary point: DFT relaxed it with its reacting coordinates held where PET-MAD's path was highest, and with springs on any other bond within the adsorbate that was about to part. ", "top_above_the_reactants_eV": {"clean": {"rev-vdW-DF2": 0.43, "r²SCAN+rVV10": 0.47, "optB88-vdW": 0.45, "RPBE": 0.76}}, "top_above_the_free_molecule_eV": {"clean": {"rev-vdW-DF2": -5.1, "r²SCAN+rVV10": -5.66, "optB88-vdW": -5.09, "RPBE": -1.57}}, "in_rev-vdW-DF2": {"apart": {"Mo((CH3)3CN)2Cl2*": "Mo to 3 Mo; H to 1 Mo; N to 1 Mo (×2); Cl to 3 Mo; Cl to 2 Mo"}, "at_the_top": {"bonds_to_the_slab_Å": {"Mo1–Mo(s)": [2.92, 3.07, 3.11, 3.37], "N15–Mo(s)": [1.77], "Cl30–Mo(s)": [2.52, 2.68], "Cl31–Mo(s)": [2.51, 2.55]}, "own_bonds_Å": {"C2–C6": 1.54, "C6–C7": 1.54, "C6–C11": 1.54, "C6–N15": 1.47, "C16–C20": 1.54, "C20–C21": 1.54, "C20–C25": 1.54, "Mo1–N29": 1.74, "C20–N29": 1.45, "Mo1–Cl30": 2.42, "Mo1–Cl31": 2.81}, "bader_charge_e": -0.3, "bader_charges_e": {"Mo1": 1.53, "C2": 0.03, "C6": 0.34, "C7": 0.02, "C11": 0.03, "N15": -1.01, "C16": 0.02, "C20": 0.35, "C21": 0.03, "C25": 0.03, "N29": -0.91, "Cl30": -0.5, "Cl31": -0.56}, "work_function_eV": {"the_layer_alone": 6.41, "with_it": 5.2}, "wavenumbers_cm-1": "62i 53 71 75 78 93 106 110 122 139 162 175 184 191 204 214 224 232 241 251 258 268 288 292 309 319 323 349 357 367 391 451 513 523 545 554 580 782 790 897 903 908 909 941 944 1003 1004 1009 1014 1029 1089 1148 1163 1178 1182 1185 1190 1341 1343 1346 1348 1375 1379 1417 1422 1428 1432 1435 1436 1441 1444 1447 1453 1465 1470 2952 2954 2957 2959 2963 2964 3020 3023 3027 3030 3033 3038 3041 3053 3061 3064 3075 3089", "to_the_nearest_spectators_Å": ["Mo1–C(l) 1.96", "H14–O(l) 2.29", "H13–O(l) 2.37"]}}, "notes": ["In RPBE the reactant lies above the free molecule at this structure, so barriers and rates from that state mean little there."], "doubts": ["The barrier to getting through the layer from the gas has no estimate here, and may be what limits this step.", "Some of these results are doubtful; see the notes after them."], "notes_on_the_results": {"doubts": ["Mo((CH3)3CN)2Cl2*, with the layer, moves an atom of the slab by about 1.03 Å, so it doesn't simply lie on the face as that was cut.", "On PET-MAD 12 of 56 starts of Mo((CH3)3CN)2Cl2* broke up, so it may split where it reaches the slab, as most of those starts put it in a ready hole in the layer. Its state is only the lowest that stayed whole.", "In Mo((CH3)3CN)2Cl2* one Mo–Cl bond is 2.98 Å, against another's 2.42, so that ligand has nearly left.", "In rev-vdW-DF2 1 of 5 starts of Mo((CH3)3CN)2Cl2* on the clean face didn't stay as they were. The lowest of those became Mo((CH3)3CN)2Cl* + Cl*, 0.01 eV below the given state, which may be short-lived.", "On PET-MAD 58 of 112 starts of Mo((CH3)3CN)2Cl2* on the clean face broke up, so it may split as it lands. Its state is only the lowest that stayed whole.", "The top, with the layer, moves an atom of the slab by about 0.96 Å, so it doesn't simply lie on the face as that was cut."]}, "run_times": ["a search for a fragment's layers with the learned potential PET-MAD (166 atoms): 9,360 s on 16 vCPUs (AMD EPYC).", "anneals by molecular dynamics, and relaxations with a learned potential, and not DFT (132 atoms): 78 s on one shared H100.", "relaxations with a learned potential, and not DFT (132 atoms): 2 s on one shared H100.", "rev-vdW-DF2 relaxation of a slab in our DFT code, 5 runs (132 atoms): 332 to 1,377 s each on 16 vCPUs (AMD EPYC, Intel Xeon).", "rev-vdW-DF2 single point on a slab in our DFT code, with a search for lower electronic states, 2 runs (132 atoms): 164 to 453 s each on 16 vCPUs (AMD EPYC, Intel Xeon).", "a search for a fragment's poses with the learned potential PET-MAD (131 atoms): 2,173 s on 16 vCPUs (AMD EPYC).", "a search for a step's saddles with the learned potential PET-MAD, 4 runs (131 to 163 atoms): 2,993 to 4,465 s each on 16 vCPUs (AMD EPYC, Intel Xeon).", "a search for a fragment's poses among spectators with the learned potential PET-MAD (163 atoms): 2,240 s on 16 vCPUs (AMD EPYC).", "rev-vdW-DF2 search for a saddle and its ends in our DFT code, with the learned potential PET-MAD choosing the steps, 3 runs (163 atoms): 2,875 to 12,787 s each on 16 vCPUs (AMD EPYC, Intel Xeon).", "a run of our DFT code that needed more memory, 3 runs (132 to 163 atoms): 203 to 5,127 s each on 16 vCPUs (AMD EPYC, Intel Xeon).", "rev-vdW-DF2 single point on a slab in our DFT code, with a search for lower electronic states, 2 runs (132 to 163 atoms): 563 to 1,333 s each on 32 vCPUs (Intel Xeon).", "r²SCAN+rVV10 single point on a slab in our DFT code, with a search for lower electronic states, 2 runs (132 to 163 atoms): 353 to 669 s each on 16 vCPUs (AMD EPYC, Intel Xeon).", "optB88-vdW single point on a slab in our DFT code, with a search for lower electronic states, 2 runs (132 to 163 atoms): 203 to 216 s each on 16 vCPUs (Intel Xeon).", "RPBE single point on a slab in our DFT code, with a search for lower electronic states, 2 runs (132 to 163 atoms): 121 to 350 s each on 16 vCPUs (AMD EPYC, Intel Xeon).", "rev-vdW-DF2 search for a saddle and its ends in our DFT code, with the learned potential PET-MAD choosing the steps (163 atoms): 7,986 s on 32 vCPUs (AMD EPYC 9755).", "rev-vdW-DF2 force constants of an adsorbate by finite differences in our DFT code, 6 runs (163 atoms): 1,293 to 5,775 s each on 16 vCPUs (AMD EPYC, Intel Xeon)."]}